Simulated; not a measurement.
{"formula": "C5H6AgNO3", "space_group": "P2_1/c", "property": "effective masses", "method": {"name": "r²SCAN+rVV10 without spin–orbit coupling or phonons, as the bare bands' conductivity masses, averaged over each edge's carriers at 300 K", "program": "The DFT code and BoltzTraP2 26.3.1"}, "notes": ["A carrier's mass is the harmonic mean over directions.", "The distance to the next band is the least at one k-point, among the states within 0.1 eV of the edge.", "Values are capped at 50 mₑ. A heavier mass is only rough, and the interpolation's noise can make it far too light.", "Coordinates of k are in the reciprocal axes of the conventional cell.", "The remaining notes are on the crystal's structure and ground state.", "r²SCAN+rVV10 puts Cu's and Ag's filled d levels too high, so such a compound's gap is typically 0.6 to 1.1 eV too narrow, and can close."], "caution": "Some of these results are doubtful; see the notes after them.", "values": {"electron_mass_mₑ": 3.7, "electron_masses_by_direction_mₑ": {"at 10° from [10−1]": 2.3, "at 29° from the normal to the bc plane": 4.8, "along b": 5.6}, "electron_mass_within_layers_mₑ": 5.1, "electron_density_of_states_mass_mₑ": 4.2, "effective_density_of_conduction_states_at_300_K_per_cm3": 2.2e+20, "conduction_bottom_at": "Γ", "distance_to_the_next_conduction_band_eV": 0.0, "hole_mass_mₑ": 19, "hole_masses_by_direction_mₑ": {"at 19° from the normal to the ab plane": 12, "along b": 18, "at 19° from a": "over 50"}, "hole_mass_within_layers_mₑ": 14, "hole_density_of_states_mass_mₑ": 18, "effective_density_of_valence_states_at_300_K_per_cm3": 2e+21, "valence_top_at": "near k = (0, 0.33, 0)", "distance_to_the_next_valence_band_eV": 0.0}, "structure": {"cell": {"a": 7.282, "b": 5.072, "c": 16.967, "beta": 111.45}, "sites": [["Ag", "4e", 0.0609, 0.223, 0.0505], ["C", "4e", 0.1777, 0.0391, 0.8319], ["C", "4e", 0.2211, 0.1149, 0.7544], ["C", "4e", 0.2902, 0.2585, 0.3989], ["C", "4e", 0.3576, 0.7245, 0.5896], ["C", "4e", 0.4447, 0.1392, 0.3657], ["O", "4e", 0.1422, 0.0205, 0.6827], ["O", "4e", 0.2396, 0.6569, 0.0261], ["O", "4e", 0.335, 0.499, 0.6156], ["N", "4e", 0.3601, 0.1957, 0.276], ["H", "4e", 0.0185, 0.0497, 0.8166], ["H", "4e", 0.1898, 0.1033, 0.4018], ["H", "4e", 0.2236, 0.6649, 0.3489], ["H", "4e", 0.3594, 0.16, 0.9624], ["H", "4e", 0.4032, 0.1094, 0.2313], ["H", "4e", 0.4661, 0.572, 0.8777]], "relaxed_in": "r²SCAN+rVV10", "starting_structure": "a measured one from the Crystallography Open Database"}, "ground_state": {"method": "r²SCAN+rVV10", "program": "dft", "energy_above_hull_meV_per_atom": 188, "magnetic_order": "none"}, "notes_on_the_results": {"notes": ["Holes, whose edge lies at a point near k = (0, 0.33, 0): 11.8 mₑ at 19° from the normal to the ab plane, 17.9 along b and 69 at 19° from a, with a harmonic mean of 19.3. Within the layers the mass runs from 12.0 mₑ at 24° from [101] to 17.9 along b, with a harmonic mean of 14.4. Their density-of-states mass, with all bands and valleys, is 18.4 mₑ. At the edge's own wavevector, the next band lies 0.07 eV lower. Among the states within 0.1 eV of the edge, that vertical distance falls to zero.", "The remaining notes are on the crystal's structure and ground state.", "Its volume ends 8% smaller than in the measured structure from which it began. The calculation leaves out thermal and zero-point expansion."], "on_the_method": {"known_error": "We have no test on bands as narrow as its electrons' and holes', whose masses depend strongly on the functional, and whose real carriers often hop as small polarons."}}, "run_times": {"this_property": ["r²SCAN+rVV10 single point with band energies, 6 runs (64 atoms, 18 k-points): from 9 s (bands at 1 k-point) to 1.9 min (bands at 320 k-points) on 16 vCPUs (AMD EPYC), summing to 5.3 min.", "BoltzTraP2, band interpolation and Boltzmann transport (64 atoms, 4 bands, 310 irreducible k-points): 4 s on 4 vCPUs (AMD EPYC).", "Together these used 86 vCPU-minutes."]}}